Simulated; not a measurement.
{"formula": "CaZr(SO4)3", "space_group": "R3c", "property": "point defect", "of": {"defect": "Al on Zr's site"}, "method": {"name": "HSE06 supercell at one k-point, with the atoms held where r²SCAN left them after a search in PBEsol, and corrected for its size", "program": "VASP 6.6.1, with our DFT code for the band gap and the permittivities, and pydefect 0.10.1 for the correction", "known_error": "Only two deep acceptors' levels were checked, which were 0.06 and 0.13 eV deeper than measured; it binds localised holes less deeply than our study in r²SCAN, by up to 2 eV in the widest gaps."}, "notes": ["Charges from +1 to −1 were calculated, in a supercell of 102 atoms whose images lie 9.4 Å apart. There, at one mean-value k-point, away from Γ, VASP relaxed nine defect structures with PBEsol, and then, with r²SCAN, the best at each charge that the defect held. A relaxation stops, often at its first step in the second functional, once it is predicted to gain under 4 meV more in the first or 8 meV in the second, and that gain is counted. One that runs out of steps may have up to 50 meV left. The size correction (after Kumagai and Oba) uses a static permittivity of 7.2 to 7.4 by axis.", "The remaining notes are on the crystal's structure and ground state.", "The gap in r²SCAN is typically 20 to 30% too narrow, by our tests."], "caution": "Some of these results are doubtful; see the notes after them.", "values": {"stable_charges": null, "transition_levels": null}, "structure": {"cell": {"a": 8.993, "c": 23.618}, "sites": [["Ca", "6a", 0, 0, -0.0044], ["Zr", "6a", 0, 0, 0.2075], ["S", "18b", 0.0682, 0.3731, 0.2728], ["O", "18b", 0.0283, 0.2073, 0.5582], ["O", "18b", 0.0747, 0.2132, 0.2585], ["O", "18b", 0.0958, 0.4373, 0.6237], ["O", "18b", 0.1906, 0.4527, 0.3218]], "relaxed_in": "r²SCAN", "starting_structure": "a calculated one from the Materials Project"}, "ground_state": {"method": "r²SCAN", "program": "our DFT code", "energy_above_hull_meV_per_atom": 2, "magnetic_order": "none"}, "notes_on_the_results": {"notes": ["VASP then ran HSE06 on three of the defect's structures and on the perfect cell, with the atoms held. Those are the states that were stable in r²SCAN or might become so, and the hybrid hasn't tested any other charge. The valence-band top is the perfect cell's highest level, moved by r²SCAN's step from its k-point to the true top, and the gap of 5.9 eV is HSE06's by our DFT code.", "Its levels in HSE06 aren't settled, since not every run finished soundly.", "Counting from the valence-band top, the study from r²SCAN's energies, in the same gap, has (+1/0) unsettled at 0.10 eV; (0/−1) at 2.07 eV. That study's energy at a charge of 0 isn't plain r²SCAN's, whose self-interaction tends to spread a carrier. The trapped hole's energy is taken from its orbital, as calculated in the same structure without that carrier. Not all of that study's levels are settled.", "These further numbers aren't settled. By HSE06's own states, at 0 and −1, (0/−1) lies 0.93 eV above the valence-band top."]}, "run_times": {"this_property": ["Our DFT code, r²SCAN single point (34 atoms, 16 k-points): 9 s on 4 vCPUs (AMD EPYC).", "Our DFT code, HSE06 single point (34 atoms, 16 k-points): 2.1 min on 16 vCPUs (Intel Xeon).", "Our DFT code, r²SCAN single point with band energies (34 atoms, 50 k-points, bands at 4 k-points): 22 s on 16 vCPUs (Intel Xeon).", "Our DFT code, r²SCAN DFPT Γ-point phonons, permittivity and Born charges with their ground state (34 atoms, 16 k-points, further k-points of its own for the field's response): 83 s on 16 vCPUs (AMD EPYC).", "pydefect, finite-size charge corrections, 19 runs: 2 to 6 s each on 4 vCPUs, summing to 56 s.", "Its runs, timed or not, include those on the perfect crystal, and the semilocal search for the defect's structures."]}}